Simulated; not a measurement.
{"formula": "LiBr", "space_group": "Fm-3m", "property": "quasiparticle band gap", "method": {"name": "G₀W₀ from r²SCAN, without phonons or spin–orbit coupling, but for the values that name the coupling", "program": "dft", "known_error": "In our tests on 11 crystals to which it gave over 7 eV, G₀W₀ from r²SCAN missed the measured band gap by 0.45 eV on average and by up to 0.9, and was too wide in all five oxides and too narrow in three of four fluorides."}, "notes": ["For the gap with spin–orbit coupling, each band edge is moved as the coupling moves it in r²SCAN.", "Excitons absorb light below this gap: in our calculations on halides by 0.1 eV in a network with a narrow gap, as in PbI₂, and by 0.5 to 2.3 eV where the gap is wide or the complexes are separate, as in NaCl, LiF and Cs₂TiBr₆.", "The DFT code gives the quasiparticle levels, and our own scripts extrapolate them in plane waves and k-points and interpolate them onto a denser mesh of k-points.", "Coordinates of k are in the reciprocal axes of the conventional cell.", "The remaining notes are on the crystal's structure and ground state.", "A real form can lie above another if it is made at high pressure or temperature. DFT can also misrank two forms, as r²SCAN puts rutile above anatase, and hcp Co above bcc."], "caution": "Some of these results are doubtful; see the notes after them.", "values": {"band_gap_eV": 7.76, "gap_type": "direct, or nearly so", "valence_top_at": "Γ", "conduction_bottom_at": "Γ", "least_direct_gap_eV": 7.76, "numerical_error_eV": 0.06, "quasiparticle_weight_at_valence_top": 0.82, "quasiparticle_weight_at_conduction_bottom": 0.85, "gap_between_the_same_states_in_r²SCAN_eV": 5.88, "gap_between_the_same_states_with_bare_exchange_eV": 12.9, "band_gap_with_spin_orbit_eV": 7.59, "gap_type_with_spin_orbit": "direct", "least_direct_gap_with_spin_orbit_eV": 7.59}, "measured": ["The measured band gap is 7.6 eV, at an unstated temperature, taken here to be of the form with space group Fm-3m (quoted by Aguado et al., arXiv:cond-mat/9809176, 1998).", "A measured gap includes the effects of vibrations and of spin–orbit coupling, which usually narrow it, and an optical one is lower again by the exciton's binding. Where the gap is indirect, a value that isn't said to be direct or indirect may be the lowest direct gap.", "Measured: band gap 7.9 eV.", "Measured: band gap 7.6 eV (NaCl structure).", "Measured: band gap 7.95 eV (NaCl structure).", "Measured: band gap 7.6 eV.", "Measured: optical gap 7.2 eV (lowest absorption peak)."], "structure": {"cell": {"a": 5.48}, "sites": [["Li", "4a", 0, 0, 0], ["Br", "4b", 0.5, 0.5, 0.5]], "relaxed_in": "r²SCAN", "starting_structure": "a measured one from the Crystallography Open Database"}, "ground_state": {"method": "r²SCAN", "program": "dft", "energy_above_hull_meV_per_atom": 7, "band_gap_eV": 5.87, "magnetic_order": "none"}, "notes_on_the_results": {"notes": ["Other k-points, in another valley or along a flat band, lie so near an edge in energy that whether the gap is direct is too close to tell. Taken at face value, the valence band is about as high at a point near k = (0.18, 0.18, 0) as at Γ.", "On 128 k-points, with the screening and the empty bands cut off at 100 eV, G₀W₀'s gap is an unconverged 7.52 eV. Extrapolating the mesh, from 64 and 128 points, changes that by 0.00 eV. Extrapolating the basis, by runs with harder PAW files and cutoffs of up to 600 eV on a coarser mesh, changes it by +0.23 eV. The numerical error is about ±0.06 eV, mostly from the basis.", "The remaining notes are on the crystal's structure and ground state.", "The crystal lies 7 meV per atom above another structure of this formula, one from the Materials Project in space group P6_3mc.", "The competing phase LiBr in space group P6_3mc has its ions in tetrahedra, and isn't the usual form, which is rock salt."]}, "run_times": {"this_property": ["G₀W₀@r²SCAN quasiparticle energies with their ground state, 6 runs (2 atoms): from 5 s (2×2×2 k-mesh, 98 bands, 100 eV screening cutoff) to 35 s (2×2×2 k-mesh, 1,383 bands, 600 eV screening cutoff) on 4 vCPUs (Intel Xeon), summing to 80 s.", "r²SCAN single point with band energies, 2 runs (2 atoms, 6×6×6 k-mesh): 3 s (bands at 1 k-point) and 5 s (bands at 9 k-points) on 4 vCPUs (Intel Xeon).", "r²SCAN+SOC single point with band energies (2 atoms, 6×6×6 k-mesh, with a search for the band edges over many further k-points): 6 s on 4 vCPUs (Intel Xeon).", "Together these used 6.3 vCPU-minutes."]}}